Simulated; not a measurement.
{"formula": "MoSe2", "space_group": "P6_3/mmc", "property": "point defect", "of": {"defect": "Se on Mo's site"}, "method": {"name": "DD-RSH-CAM supercell at one k-point, with the atoms relaxed from where r²SCAN+rVV10 left them after a search in PBEsol, and corrected for its size, with r²SCAN+rVV10's changes of energy in a larger supercell of 114 atoms", "program": "VASP 6.6.1, with our DFT code for the band gap and the permittivities, and pydefect 0.10.1 for the correction", "known_error": "This sort of defect wasn't checked systematically, but donors' levels deeper than 0.1 eV were 0.4 eV from measured ones on average, and anion vacancies' 0.2 eV; those tests had no larger supercell and no relaxation in the hybrid."}, "notes": ["Charges from +2 to −2 were calculated, in a supercell of 54 atoms whose images lie 9.9 Å apart. There, at one mean-value k-point, away from Γ, VASP relaxed 20 defect structures with PBEsol, and then, with r²SCAN+rVV10, the best at each charge that the defect held. A relaxation stops, often at its first step in the second functional, once it is predicted to gain under 4 meV more in the first or 8 meV in the second, and that gain is counted. One that runs out of steps may have up to 50 meV left. The size correction (after Kumagai and Oba) uses a static permittivity of 6.8 to 16.4 by axis.", "Only the nearest neighbours are listed, so longer bonds may be left out."], "caution": "Some of these results are doubtful; see the notes after them.", "structure": {"cell": {"a": 3.305, "c": 13.092}, "sites": [["Mo", "2c", "1/3", "2/3", 0.25], ["Se", "4f", "1/3", "2/3", 0.6234]], "relaxed_in": "r²SCAN+rVV10", "starting_structure": "a calculated one from the Materials Project"}, "values": {"host_band_gap_eV": 1.38, "stable_charges": [0, -1], "further_charges_may_be_stable": true, "transition_levels": [{"charges": "0/-1", "above_valence_band_eV": 0.7, "below_conduction_band_eV": 0.68}], "capture_of_a_carrier": {"charge_before": -1, "captures": "hole", "zero_phonon_line_eV": 0.7, "relaxation_energy_eV": 0.04, "mean_phonon_energy_meV": null, "huang_rhys_factor": null, "classical_barrier_to_nonradiative_capture_eV": null, "emission_peak_if_radiative_eV": 0.66, "emission_width_at_300_K_eV": 0.11}}, "ground_state": {"method": "r²SCAN+rVV10", "program": "our DFT code", "energy_above_hull_meV_per_atom": 0, "magnetic_order": "none"}, "notes_on_the_results": {"notes": ["VASP then relaxed the perfect cell and five of the defect's structures in DD-RSH-CAM, on the same lattice but without dispersion forces. The perfect cell's atoms moved by up to 0.03 Å, which gained 0.26 eV, and the defect's structures were given the same moves beforehand. The valence-band top is the perfect cell's highest level, moved by r²SCAN's step from its k-point to the true top. The gap of 1.38 eV is DD-RSH-CAM's by our DFT code on r²SCAN's structure, plus the 0.02 eV by which relaxing widened it at the cell's k-point. DD-RSH-CAM's share of exact exchange falls from 100% at short range to 8% at long range, which is the inverse of the crystal's electronic permittivity, and is half way between at 0.4 Å. Where a band edge is made of d levels whose shell isn't full, DD-RSH-CAM's gap can be far too wide: by 1 to 3 eV in the monoxides from MnO to NiO (Liu et al., 2020, J. Phys.: Condens. Matter 32, 015502). In our tests it is 0.7 eV too wide in TiO₂, whose shell is empty, and in LiCoO₂, whose cobalt has no moment, it is 6.5 eV where HSE06 gives 4.2.", "A charge of +1 isn't counted, since its last carriers may belong to the host, and stay near the defect only in so small a cell. But it may be a real state of the defect.", "With r²SCAN+rVV10, VASP also relaxed the states that are stable or nearly so in a larger supercell, of 114 atoms whose images lie 14.4 Å apart, and corrected them likewise. That changed their energies by +0.07 eV at +1, −0.03 eV at 0, −0.03 eV at −1 and −0.02 eV at −2. DD-RSH-CAM wasn't run in that cell, and its energies at those charges are given the same changes.", "As the Fermi level rises through the gap, the defect's charge seems to go from +1 to 0, then −1. (+1/0) isn't settled, and came out 0.02 eV above the valence-band top and 1.36 eV below the conduction-band bottom. (0/−1) lies 0.70 eV above the valence-band top and 0.68 eV below the conduction-band bottom.", "Counting from the valence-band top, the study from r²SCAN+rVV10's energies, in HSE06's gap of 1.4 eV, has (0/−1) at 0.75 eV; (−1/−2) at 1.34 eV. That puts (0/−1) 0.65 eV and (−1/−2) 0.05 eV below HSE06's conduction-band bottom.", "At a charge of +1, with one unpaired electron and 78% of the atoms' spin on three Mo and two Se, it has 4 Se at 2.50 Å and 2 Mo at 2.71 Å, where Mo had 6 Se at 2.51 Å, and lies 0.8 Å off the site. At a charge of 0, it has 4 Se at 2.50 Å and 2 Mo at 2.74 Å, where Mo had 6 Se at 2.51 Å, and lies 0.7 Å off the site. At a charge of −1, with one unpaired electron and 60% of the atoms' spin on two Mo, it has 4 Se at 2.50 Å and 2 Mo at 2.73 Å, where Mo had 6 Se at 2.51 Å, and lies 0.7 Å off the site.", "The defect's own relaxation in DD-RSH-CAM gained 0.01 eV at +2, 0.03 eV at +1, 0.01 eV at 0, 0.01 eV at −1 and 0.01 eV at −2.", "At a charge of −1 the defect can capture a hole from the valence-band top, which frees 0.70 eV. The atoms then move, by 0.9 amu^½ Å in mass-weighted distance, and give 0.04 eV to phonons, so the emission peaks at 0.66 eV. They relax too little within the cell for the phonons' energy to be told from noise, but by a classical estimate the band is 0.11 eV wide at half its height at 300 K. As it came, that energy is 27 meV, for a Huang–Rhys factor of 1.5, which is only for information. The two states' parabolas cross 2.7 eV up, which is the classical barrier to capture without light. Any error in DD-RSH-CAM's gap passes into these energies. With so little relaxation the barrier can't be told from noise either. This hybrid's light wasn't checked against measurement.", "The remaining notes are on the crystal's structure and ground state.", "At its size, the gap in r²SCAN+rVV10 is typically 20 to 40% too narrow, by our tests, and can be under half the real one."]}, "run_times": {"this_property": ["Our DFT code, r²SCAN DFPT permittivity and Born charges with their ground state (6 atoms, 300 k-points, 300-point k-mesh for the density and further k-points of its own for the field's response): 25 s on 16 vCPUs (Intel Xeon).", "Our DFT code, RPA@r²SCAN dielectric matrix at one q-point with its ground state (6 atoms, 9 k-points, 1,112 empty bands, 150 eV screening cutoff): 13 s on 16 vCPUs (Intel Xeon).", "Our DFT code, DD-RSH-CAM single point, 2 runs (6 atoms, 128 k-points): 33 to 66 s each on 16 vCPUs (Intel Xeon).", "Our DFT code, DD-RSH-CAM's screened stand-in single point with band energies (6 atoms, 128 k-points, bands at 3 k-points): 2.2 min on 16 vCPUs (Intel Xeon).", "Our DFT code, r²SCAN single point, 2 runs (6 atoms): 9 s (98 k-points) and 13 s (363 k-points) on 4 vCPUs (Intel Xeon).", "Our DFT code, r²SCAN single point with band energies, 3 runs (6 atoms): from 6 s (243 k-points, bands at 4 k-points) to 12 s (98 k-points, bands at 18 k-points) on 4 vCPUs, summing to 26 s.", "Our DFT code, HSE06 single point with band energies (6 atoms, 128 k-points, bands at 3 k-points): 28 s on 16 vCPUs (AMD EPYC).", "Our DFT code, r²SCAN DFPT Γ-point phonons, permittivity and Born charges with their ground state (6 atoms, 300 k-points, 300-point k-mesh for the density and further k-points of its own for the field's response): 25 s on 16 vCPUs (AMD EPYC).", "pydefect, finite-size charge corrections, 25 runs: 2 to 4 s each on 4 vCPUs, summing to 60 s.", "Its runs, timed or not, include those on the perfect crystal, and the semilocal search for the defect's structures."]}}